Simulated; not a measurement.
{"formula": "Ca3Cu2Zn2As4", "space_group": "P-3m1", "property": "point defect", "of": {"defect": "Cu on Zn's site"}, "method": {"name": "DD-RSH-CAM supercell at one k-point, with the atoms held where r²SCAN left them after a search in PBEsol, and corrected for its size", "program": "VASP 6.6.1, with our DFT code for the band gap and the permittivities, and pydefect 0.10.1 for the correction"}, "notes": ["Charges from +1 to −3 were calculated, in a supercell of 77 atoms whose images lie 11.0 Å apart. There, at one mean-value k-point, away from Γ, VASP relaxed 15 defect structures with PBEsol, and then, with r²SCAN, the best at each charge that the defect held. A relaxation stops, often at its first step in the second functional, once it is predicted to gain under 4 meV more in the first or 8 meV in the second, and that gain is counted. One that runs out of steps may have up to 50 meV left. The size correction (after Kumagai and Oba) uses a static permittivity of 17 to 21 by axis, from our DFT code's perturbation theory with r²SCAN. That functional gives this crystal a direct gap of only 0.21 eV, so the permittivity is a rough one, from a coarse k-mesh that avoids the points of high symmetry.", "VASP then ran DD-RSH-CAM on two of the defect's structures and on the perfect cell, with the atoms held. Those are the states that were stable in r²SCAN or might become so, with any other spin that lay lowest in PBEsol but that neither of the two could hold, and the hybrid hasn't tested any other charge. The valence-band top is the perfect cell's highest level, moved by r²SCAN's step from its k-point to the true top, and the gap of 0.8 eV is DD-RSH-CAM's by our DFT code. DD-RSH-CAM's share of exact exchange falls from 100% at short range to 8% at long range, which is the inverse of the crystal's electronic permittivity, and is half way between at 0.4 Å. In our tests DD-RSH-CAM gives Cu₂O its measured gap, but makes those of CuCl, CuBr and CuI 0.5 to 0.8 eV too wide.", "Where Cu has a partly filled d or f shell, its levels are less sure, since its structures and spins come from semilocal functionals, and a hybrid too can misplace such a shell.", "Only the nearest neighbours are listed, so longer bonds may be left out.", "A shallow level's depth isn't the hybrid's own, since the model takes its mass and permittivity from the study in r²SCAN."], "caution": "Some of these results are doubtful; see the notes after them.", "structure": {"cell": {"a": 4.155, "c": 14.911}, "sites": [["Ca", "1a", 0, 0, 0], ["Ca", "2c", 0, 0, 0.2661], ["Cu", "2d", "1/3", "2/3", 0.1347], ["Zn", "2d", "1/3", "2/3", 0.5616], ["As", "2d", "1/3", "2/3", 0.3876], ["As", "2d", "1/3", "2/3", 0.8669]], "relaxed_in": "r²SCAN", "starting_structure": "a calculated one from the Open Quantum Materials Database"}, "values": {"host_band_gap_eV": 0.77, "stable_charges": [0, -1], "transition_levels": [{"charges": "0/-1", "above_valence_band_eV": 0.0, "below_conduction_band_eV": 0.77, "kind": "shallow acceptor"}]}, "ground_state": {"method": "r²SCAN", "program": "our DFT code", "energy_above_hull_meV_per_atom": 0, "magnetic_order": "none"}, "notes_on_the_results": {"notes": ["Those differ slightly, which adds to the error of any difference between the runs, and can by itself fail a check.", "As the Fermi level rises through the gap, the defect's charge goes from 0 to −1. (0/−1) is shallow: no deeper state of its hole was found, and a hydrogen-like model with a calculated band mass of 0.25 free-electron masses binds it by under 0.01 eV. No positive state was found to be stable in the gap.", "Counting from the valence-band top, the study from r²SCAN's energies, in HSE06's gap of 0.7 eV, has (0/−1) shallow, under 0.01 eV from the valence-band top by a hydrogen-like model.", "At a charge of −1, it has 4 As at 2.48 to 2.63 Å and 3 Zn at 2.91 Å, where Zn had 4 As at 2.52 to 2.59 Å and 3 Zn at 3.02 Å.", "In DD-RSH-CAM some of the charge is in a band at a charge of 0, so that state is left out.", "These further numbers aren't settled. A state at a charge of 0 isn't counted, since some of the charge is in a band. If it is counted, then by DD-RSH-CAM's own states, at 0 and −1, (0/−1) lies 0.26 eV inside the valence band. The energy of so spread a hole depends on the cell. At its one k-point, the perfect crystal's highest filled level lies 0.50 eV below the valence-band top, and the hole gains up to 0.14 eV by exchange with itself.", "The remaining notes are on the crystal's structure and ground state.", "In r²SCAN, a gap as narrow as this crystal's is often half the real one, or less."], "on_the_method": {"known_error": "This sort of defect wasn't checked systematically, but donors' levels deeper than 0.1 eV were 0.4 eV from measured ones on average, and anion vacancies' 0.2 eV."}}, "run_times": {"this_property": ["Our DFT code, r²SCAN DFPT permittivity and Born charges with their ground state (11 atoms, 225 k-points, further k-points of its own for the field's response): 1.8 min on 16 vCPUs (AMD EPYC).", "Our DFT code, RPA@r²SCAN dielectric matrix at one q-point with its ground state (11 atoms, 4 k-points, 930 empty bands, 150 eV screening cutoff): 20 s on 16 vCPUs (AMD EPYC).", "Our DFT code, DD-RSH-CAM single point (11 atoms, 98 k-points): 65 s on 16 vCPUs (AMD EPYC).", "Our DFT code, DD-RSH-CAM's screened stand-in single point with band energies, 3 runs (11 atoms, 98 k-points): from 63 s to 2.1 min (both of those: bands at 1 k-point) on 16 vCPUs, summing to 4.5 min.", "Our DFT code, r²SCAN single point (11 atoms, 72 k-points): 8 s on 4 vCPUs (AMD EPYC).", "Our DFT code, HSE06 single point with band energies, 3 runs (11 atoms, 98 k-points): from 69 s (bands at 1 k-point) to 2.2 min (bands at 4 k-points) on 16 vCPUs (AMD EPYC), summing to 4.7 min.", "Our DFT code, r²SCAN single point with band energies (11 atoms, 98 k-points, bands at 4 k-points): 7 s on 4 vCPUs (AMD EPYC).", "Our DFT code, r²SCAN DFPT permittivity and Born charges with their ground state (11 atoms, 54 k-points): 3.0 min on 16 vCPUs (AMD EPYC).", "Our DFT code, r²SCAN DFPT Γ-point phonons with their ground state (11 atoms, 54 k-points): 8.1 min on 16 vCPUs (AMD EPYC).", "pydefect, finite-size charge corrections, 15 runs: 2 s each on 4 vCPUs (AMD EPYC), summing to 30 s.", "Its runs, timed or not, include those on the perfect crystal, and the semilocal search for the defect's structures."]}}